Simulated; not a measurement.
{"formula": "Pd7O8", "space_group": "Pm-3", "property": "Bader charges", "method": {"name": "r²SCAN, with Bader's analysis of the density", "program": "our DFT code", "known_error": "In our tests on over 100 crystals, our DFT code's and VASP's mean charges of an element differed by 0.01 e in the median, and by about 0.3 e at most, in perchlorates, where our DFT code's match a calculation with all the electrons."}, "notes": ["Sites are numbered by element in the order of the structure's list, and are given only where an element's atoms differ by 0.05 e or more.", "A Bader charge is not an oxidation state: in a salt it's usually smaller, and in an alloy it also counts how the atoms share the space.", "Our own script averages the atoms' charges, and gives any maximum of the density on a bond between two like atoms of a non-metal or metalloid to those atoms.", "Electrons between the atoms, as in an electride, count as an atom's unless the density has a maximum there.", "The remaining notes are on the crystal's structure and ground state.", "Without a U, r²SCAN can turn an insulating oxide or halide with moments into a metal.", "r²SCAN can give a metal moments that are too large, or that the real one lacks, and can choose the wrong order."], "structure": {"cell": {"a": 5.673}, "sites": [["Pd", "1a", 0, 0, 0], ["Pd", "6f", 0.2529, 0, 0.5], ["O", "8i", 0.2361, 0.2361, 0.2361]], "relaxed_in": "r²SCAN", "starting_structure": "a calculated one from the Materials Project"}, "values": {"mean_charges_e": {"Pd": 1.0, "O": -0.88}, "charges_of_unlike_sites_e": {"Pd1": 1.15, "Pd2": 0.98}, "mean_basin_volumes_Å3": {"Pd": 14.0, "O": 10.4}}, "ground_state": {"method": "r²SCAN", "program": "our DFT code", "energy_above_hull_meV_per_atom": 73, "magnetic_order": "ferromagnetic"}, "run_times": {"this_property": ["Our DFT code, r²SCAN single point with Bader charges (15 atoms, 432 k-points, spin-polarised): 24 s on 16 vCPUs (Intel Xeon)."]}}